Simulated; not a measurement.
{"formula": "K2Pt(CO3)2", "space_group": "C2/m", "property": "spin–orbit splittings at the band edges", "method": {"name": "r²SCAN with spin–orbit coupling", "program": "dft", "known_error": "In our tests on 11 semiconductors with no atom heavier than tellurium, r²SCAN's split-off energies were typically 5% under the measured ones (in Carrier and Wei, arXiv:cond-mat/0403409), while its gaps are usually too narrow, and its spin splittings have had only one test against measurement (Sakano et al., arXiv:1205.3005)."}, "notes": ["The bands, and so the gap, were made self-consistent with spin–orbit coupling, with no atom moved.", "The crystal has an inversion, which with time reversal keeps every level twofold, so no band's spins are split.", "Coordinates of k are in the reciprocal axes of the conventional cell.", "The remaining notes are on the crystal's structure and ground state.", "In our tests on compounds of Rh, Ir, Pd, Pt or Au with oxygen or a halogen, the gap in r²SCAN was typically 30 to 50% narrower than HSE06's, which may itself be too wide."], "values": {"r²SCAN_gap_without_the_coupling_eV": 1.7, "r²SCAN_gap_with_the_coupling_eV": 1.73, "valence_top_at": "near k = (0.17, 0.5, −0.5)", "conduction_bottom_at": "near k = (0.16, 0.5, 0)", "valence_spin_splitting_meV": 0, "valence_spin_splitting_coefficient_α_eV_Å": 0, "conduction_spin_splitting_meV": 0, "conduction_spin_splitting_coefficient_α_eV_Å": 0}, "structure": {"cell": {"a": 11.438, "b": 5.02, "c": 6.089, "beta": 116.47}, "sites": [["K", "4i", 0.1956, 0, 0.7109], ["Pt", "2a", 0, 0, 0], ["C", "4i", 0.4976, 0, 0.7654], ["O", "4i", 0.3845, 0, 0.1826], ["O", "8j", 0.072, 0.281, 0.2672]], "relaxed_in": "r²SCAN", "starting_structure": "a calculated one from the Alexandria database"}, "ground_state": {"method": "r²SCAN", "program": "dft", "energy_above_hull_meV_per_atom": 22, "magnetic_order": "none"}, "notes_on_the_results": {"notes": ["Without the coupling, neither edge is a threefold level that lies clear of the other bands, so no split-off energy is given."]}, "run_times": {"this_property": ["r²SCAN+SOC single point with band energies (11 atoms, 60 k-points, with a search for the band edges over many further k-points): 14 s on 16 vCPUs (Intel Xeon)."]}}